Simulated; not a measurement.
{"material": "amorphous P₂Zr₂O₉ on 4H-SiC", "family": "amorphous insulators on GaN and silicon carbide", "design": {"channel": "4H-SiC", "host": "P", "guest": "Zr", "share": 0.5, "nitrogen": 0}, "what": "band alignment of amorphous P₂Zr₂O₉ on 4H-SiC(0001)", "method": "The line-up is the mean of 10 stacks in r²SCAN, and the insulator's edges are the median of 6 vibrating cells in dielectric-dependent PBE0. All were quenched with the learned potential PET-MAD. The channel's edges are HSE06's, with spin–orbit coupling. The code is our DFT code, but for the channel's lattice and spin–orbit shift and the permittivity, which are VASP's. The interfaces are abrupt, with no interlayer. A stack has a gap if r²SCAN gives it over 0.3 eV at its one k-point. The others are averaged in, and the barriers are unsound if they are the majority. The optical permittivity is from r²SCAN in VASP.", "check_against_measurements": {"summary": "Barriers for holes were compared with 18 photoemission values from three groups, mostly of simple oxides on GaN. A change of insulator within one group's values was 0.63 eV off, against 1.03 eV for predicting no change, but among the metal oxides alone it was hardly better than predicting no change. Barriers for electrons failed the same check (1.6 eV off, no better than no change), and oxynitrides, the interface's own dipole and the other properties are unchecked.", "properties": {"barrier for holes": {"bar": "missed, with an error in a change of 0.63 eV, where 0.5 was allowed and predicting no change gives 1.03", "least_change_taken_as_resolved": "0.65 eV"}}, "failed": {"barrier for electrons": "an error in a change of 1.63 eV, against a bar of 0.50 and 1.60 for predicting no change"}}, "known_limit": "Against 12 measured cases on GaN and SiC, ten of this method's conduction edges were within about 0.8 eV, as often high as low. MgO's was about 3 eV too low, and that of an oxide of Al and Ti 1.5 eV too high. So a change in the barrier for electrons between insulators was no better than predicting none.", "caveats": ["By our own rule, a cell is partly crystallised if its cations' strongest Bragg peak is over half a perfect crystal's. Glassy ones have 0.15 to 0.4 of it, and some lie between.", "The hybrid's gaps of these glasses can miss those of real films by about 2 eV either way. Silica's is 9.9 eV against a measured 8.9 (Afanas'ev and Stesmans, 2000), and MgO's barriers on GaN are 2.3 eV for holes and 0.1 for electrons, against a measured 1.2 and 2.8 (Supardan and colleagues, 2019)."], "percent_of_stacks_with_a_gap": 90.0, "channel_gap_ev": 3.137, "values": {"electron_barrier_ev": 1.89, "hole_barrier_ev": 2.586, "insulator_gap_ev": 7.613, "density_g_cm3": 3.295, "optical_permittivity": 2.894}, "standard_errors_of_sampling": {"electron_barrier_ev": 0.154, "hole_barrier_ev": 0.147, "insulator_gap_ev": 0.16, "density_g_cm3": 0.078, "optical_permittivity": 0.071}, "partly_crystallised_but_counted_with_the_rest": {"stacks": "0 of 10", "cells_of_the_glass": "0 of 6"}, "definitions": "The barrier for holes is the channel's valence edge less the insulator's, and that for electrons is the insulator's conduction edge less the channel's. By our own rule, the glass's valence edge passes over one filled level for every 20 anions, which in oxides usually puts it 0.2 to 0.7 eV under the highest, and with nitrogen can put it further. Its conduction edge passes over up to as many empty levels that are spread over fewer than ten atoms.", "run_times": ["r²SCAN and HSE06 on the channel's crystal in our DFT code (8 atoms): 8 s on 16 vCPUs (Intel Xeon).", "melt, quench and vibrations of the glass with PET-MAD, 6 runs (104 atoms): 822 to 900 s each on 4 vCPUs (Intel Xeon).", "r²SCAN relaxation of the glass in our DFT code, 6 runs (104 atoms): 122 to 902 s each on 16 vCPUs (AMD EPYC, Intel Xeon).", "levels of the glass in our DFT code, once with HSE06 and twice with dielectric-dependent PBE0, 6 runs (104 atoms): 188 to 591 s each on 16 vCPUs (AMD EPYC, Intel Xeon).", "melt and quench of the insulator on the channel with PET-MAD, 10 runs (284 atoms): 735 to 1,590 s each on 16 vCPUs (AMD EPYC, Intel Xeon).", "r²SCAN relaxation of the stack in our DFT code, 10 runs (380 atoms): 234 to 702 s each on 16 vCPUs (AMD EPYC, Intel Xeon)."]}